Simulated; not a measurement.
{"material": "amorphous SiO₂/largely crystalline HfO₂ with an oxide layer of 75% Tb and 25% Mg", "family": "dipole layers between amorphous silica and largely crystalline hafnia", "design": {"dopant": "Tb", "codopant": "Mg", "share": 25}, "added_cations_1e14_per_cm2": {"Mg": 1.81, "Tb": 5.44}, "method": "Learned potentials made this structure. NEP89 quenched the two films, and PET-MAD relaxed them, and then, with every mass set to 25 u, melted the middle of the stack at 5000 K, held it at 3200 K for 4.5 ps, cooled it to 1400 K in 9 ps and then to 100 K, and relaxed it. r²SCAN in our DFT code at 500 eV (PAW, Γ point, dipole correction) then relaxed it for up to 12 steps, towards 0.12 eV/Å. Atoms tagged 0 stayed where the potentials put them, and those tagged 2 moved as one body. The undoped stacks' and crystalline oxides' values were calculated beforehand in our DFT code, with the same PAW files. A threshold shift is the vacuum step of a blank, which is the same stack with a layer of HfO₂, less this stack's. The learned potential is poor for open 4f shells, so it melted Y in place of Tb, and only the DFT relaxation tells the two apart. There Tb is trivalent, with its 4f electrons held in the core, so their levels are left out of the gap.", "check_against_measurements": "This method missed its check: for six elements, differences between mean shifts were 0.32 V off, where 0.25 was allowed and predicting no change gives 0.44. That supports a large change's direction, and not its size. The other quantities are unchecked. No measured shift was compared for Tb.", "limits": "There is no silicon channel, gate metal or fixed charge, and the layer was put at the interface by hand. The potentials have no explicit long-range electrostatics. PET-MAD's energies favour large dipoles more than r²SCAN's do, so it probably exaggerates differences between layers. The slab's free faces can set its gap. The melt's height is fixed by an assumed volume for each oxide, which the added thickness mostly repeats.", "note": "This is one small glass. Its step scatters from glass to glass by 0.6 to 1.2 V, depending on the layer, so only the mean of many is a prediction. A state's shares are as our DFT code divides it among the atoms, and another division would give other shares.", "caution": "Some of these results are doubtful; see the notes after them.", "zero_of_the_shifts": "The blank only adds HfO₂ to HfO₂, which should shift nothing, yet its vacuum step lies 0.26 ± 0.05 V from that of the stack with no layer, for an unknown cause. So the zero of these shifts is unsure by about that much, and those from the blank were mostly more negative than the measured ones.", "threshold_shift_of_all_cells_V": {"mean": -0.389, "standard_error": 0.071, "cells": 128, "mean_from_the_stack_with_no_layer": -0.124}, "r2SCAN": {"vacuum_step_hafnia_less_silica_eV": -0.378, "slab_gap_eV": 4.089, "highest_filled_state_shares": {"O": 0.95, "Si": 0.0, "Hf": 0.04, "Mg": 0.0, "Tb": 0.0}, "lowest_empty_state_shares": {"O": 0.66, "Si": 0.21, "Hf": 0.06, "Mg": 0.03, "Tb": 0.05}, "threshold_shift_V": -1.083, "largest_force_left_eV_per_angstrom": 0.105, "dopants": {"Mg": {"effective_coordination_number": 4.53, "oxygen_bond_angstrom": 2.043, "share_of_its_oxygens_on_Si": 0.56, "share_of_its_oxygens_on_Hf": 0.44}, "Tb": {"effective_coordination_number": 5.2, "oxygen_bond_angstrom": 2.285, "share_of_its_oxygens_on_Si": 0.48, "share_of_its_oxygens_on_Hf": 0.63}}, "Si_O_Si_bridges": 40, "oxygens_on_one_Si": 16, "O_O_bonds": 0}, "structure_from_the_learned_potentials": {"cell_angstrom": [10.5, 10.5, 29.0], "elements": "O Si O O O O O O O O O O O Si Si Si O O Si Si O O O O Si Si O Si Si O Si O Si O O O O Si O Si Si O O O Si O O O O O Si O O O O O O O Si O Si O Si O O Si Si Si Si O O O Hf O O Hf Hf O O O O O O O O O O O O Hf O O O Hf O Hf O O O O O O Hf O Hf O O Hf Hf Hf O O Hf O O O Hf Hf O O O O Hf O Hf Hf O Hf O Hf O Hf O O Hf Hf O O O Hf O O O Hf O O O O Mg Tb Tb Tb Tb O Tb O O Tb O Mg O O O", "tags": "0110011100010000110011011111000110010011100000101001011000011110001100111112112222211121222111121121222111221121222211221121212211222112221112121111111111111111111", "positions_angstrom": [[9.02, 7.674, 6.152], [9.174, 8.628, 12.057], [4.134, 8.366, 9.931], [6.569, 7.898, 8.762], [5.704, 0.952, 7.803], [0.348, 5.762, 12.179], [0.283, 8.367, 12.329], [2.603, 1.485, 10.096], [7.184, 9.766, 6.214], [5.627, 4.313, 5.586], [6.888, 3.154, 7.47], [1.92, 1.226, 12.746], [9.786, 10.264, 6.111], [10.114, 6.482, 6.49], [3.222, 9.884, 6.432], [6.782, 3.162, 5.842], [9.101, 10.246, 12.255], [9.708, 3.582, 12.698], [4.653, 4.762, 6.851], [9.652, 3.538, 6.126], [5.878, 6.506, 10.595], [1.796, 9.448, 9.802], [3.261, 10.345, 7.984], [5.732, 2.724, 9.878], [5.587, 2.846, 11.505], [2.553, 8.006, 9.743], [2.141, 6.98, 13.719], [7.269, 7.523, 18.887], [9.175, 4.836, 8.748], [6.327, 1.685, 5.352], [5.993, 0.391, 6.28], [6.59, 9.224, 10.696], [1.28, 7.067, 12.367], [0.166, 2.249, 5.985], [3.303, 5.57, 6.427], [6.111, 4.186, 12.251], [5.41, 5.811, 7.817], [2.508, 6.942, 6.844], [5.015, 7.868, 12.513], [2.467, 2.2, 11.572], [7.744, 8.75, 9.514], [2.224, 7.022, 8.436], [3.272, 8.268, 6.352], [9.987, 6.098, 8.082], [8.67, 9.215, 6.642], [1.891, 0.118, 5.811], [8.858, 8.134, 10.526], [4.352, 3.371, 7.688], [1.474, 3.468, 11.318], [10.084, 5.055, 5.68], [0.534, 0.724, 6.514], [9.782, 4.392, 10.171], [1.067, 7.062, 6.132], [1.4, 3.429, 14.38], [4.515, 1.121, 14.518], [8.748, 9.251, 8.264], [8.274, 3.358, 5.27], [9.363, 3.619, 7.71], [5.638, 2.512, 8.277], [6.332, 1.707, 12.348], [5.357, 8.11, 10.953], [3.524, 3.275, 15.886], [0.112, 4.305, 11.545], [4.597, 10.316, 5.712], [0.81, 0.624, 8.144], [6.348, 6.304, 9.017], [10.314, 3.204, 14.186], [8.186, 4.641, 15.806], [2.168, 0.381, 9.033], [7.698, 5.417, 9.012], [8.22, 7.861, 13.106], [2.185, 7.128, 11.035], [4.02, 7.375, 14.57], [5.909, 6.627, 18.658], [6.906, 8.66, 19.978], [1.945, 0.749, 23.297], [3.723, 2.392, 17.879], [8.531, 6.605, 19.426], [3.694, 7.148, 23.729], [3.694, 9.954, 23.669], [7.193, 9.956, 23.677], [7.196, 1.898, 23.727], [3.694, 4.705, 23.674], [3.214, 9.191, 15.379], [7.21, 10.349, 15.256], [0.42, 5.88, 18.737], [8.934, 4.752, 21.721], [9.241, 2.667, 18.165], [8.943, 7.473, 21.913], [8.943, 0.751, 23.299], [5.443, 10.0, 21.716], [5.74, 8.203, 15.129], [6.754, 1.064, 19.354], [5.445, 10.216, 19.537], [0.367, 8.679, 20.036], [1.944, 5.999, 23.301], [1.878, 3.544, 17.87], [3.67, 0.743, 19.15], [8.933, 10.0, 21.715], [8.1, 8.15, 17.623], [7.192, 4.707, 23.683], [5.443, 4.751, 21.72], [5.445, 0.75, 23.301], [5.225, 3.733, 17.998], [5.266, 4.866, 19.61], [5.147, 9.176, 17.74], [3.694, 1.896, 23.727], [0.195, 3.336, 22.201], [1.236, 9.327, 16.117], [1.855, 4.687, 19.6], [1.942, 4.747, 21.719], [10.362, 9.539, 14.741], [3.696, 8.585, 22.198], [1.945, 2.221, 21.91], [5.444, 7.472, 21.916], [1.942, 9.996, 21.714], [3.879, 7.629, 18.12], [9.046, 4.564, 19.321], [0.192, 9.955, 23.667], [0.195, 7.148, 23.727], [3.359, 6.582, 16.416], [0.063, 7.592, 16.461], [0.195, 8.584, 22.197], [4.846, 5.543, 14.259], [7.194, 3.341, 22.204], [10.112, 7.765, 18.4], [7.196, 7.149, 23.73], [3.695, 3.336, 22.201], [0.181, 3.691, 20.14], [1.996, 9.92, 19.641], [0.196, 1.896, 23.726], [8.943, 6.002, 23.304], [5.447, 2.223, 21.915], [7.167, 3.933, 19.881], [5.196, 10.177, 15.736], [5.445, 6.0, 23.305], [8.944, 2.224, 21.913], [0.193, 4.706, 23.672], [3.468, 5.987, 19.277], [0.27, 1.459, 17.774], [3.648, 3.52, 19.99], [1.944, 7.47, 21.912], [7.812, 5.973, 14.976], [7.194, 8.59, 22.201], [2.11, 8.629, 17.995], [9.738, 4.187, 15.378], [1.117, 1.173, 19.425], [3.735, 8.738, 20.044], [0.326, 0.132, 13.192], [7.058, 2.459, 17.816], [7.88, 0.989, 13.593], [8.396, 8.3, 15.382], [5.198, 3.298, 14.437], [5.231, 1.3, 17.044], [6.564, 6.19, 13.042], [9.863, 1.67, 14.337], [1.745, 0.963, 16.382], [1.996, 4.828, 16.003], [3.964, 2.781, 11.931], [2.601, 1.738, 14.725], [10.37, 10.012, 17.622], [8.143, 4.824, 17.408], [7.205, 3.339, 15.417]]}, "structure_after_r2SCAN": {"cell_angstrom": [10.5, 10.5, 29.0], "elements": "O Si O O O O O O O O O O O Si Si Si O O Si Si O O O O Si Si O Si Si O Si O Si O O O O Si O Si Si O O O Si O O O O O Si O O O O O O O Si O Si O Si O O Si Si Si Si O O O Hf O O Hf Hf O O O O O O O O O O O O Hf O O O Hf O Hf O O O O O O Hf O Hf O O Hf Hf Hf O O Hf O O O Hf Hf O O O O Hf O Hf Hf O Hf O Hf O Hf O O Hf Hf O O O Hf O O O Hf O O O O Mg Tb Tb Tb Tb O Tb O O Tb O Mg O O O", "tags": "0110011100010000110011011111000110010011100000101001011000011110001100111112112222211121222111121121222111221121222211221121212211222112221112121111111111111111111", "positions_angstrom": [[9.02, 7.674, 6.152], [9.179, 8.59, 11.973], [4.141, 8.373, 9.868], [6.569, 7.898, 8.762], [5.704, 0.952, 7.803], [0.321, 5.704, 12.111], [0.286, 8.312, 12.206], [2.659, 1.506, 10.034], [7.184, 9.766, 6.214], [5.627, 4.313, 5.586], [6.888, 3.154, 7.47], [1.937, 1.146, 12.622], [9.786, 10.264, 6.111], [10.114, 6.482, 6.49], [3.222, 9.884, 6.432], [6.782, 3.162, 5.842], [9.11, 10.208, 12.142], [9.739, 3.449, 12.606], [4.653, 4.762, 6.851], [9.652, 3.538, 6.126], [5.864, 6.508, 10.575], [1.806, 9.454, 9.815], [3.261, 10.345, 7.984], [5.742, 2.694, 9.858], [5.616, 2.815, 11.47], [2.56, 8.004, 9.734], [2.077, 6.914, 13.67], [7.276, 7.292, 18.682], [9.175, 4.836, 8.748], [6.327, 1.685, 5.352], [5.993, 0.391, 6.28], [6.596, 9.231, 10.673], [1.26, 7.003, 12.298], [0.166, 2.249, 5.985], [3.303, 5.57, 6.427], [6.172, 4.158, 12.146], [5.41, 5.811, 7.817], [2.508, 6.942, 6.844], [4.948, 7.863, 12.442], [2.503, 2.184, 11.521], [7.74, 8.747, 9.501], [2.224, 7.022, 8.436], [3.272, 8.268, 6.352], [9.987, 6.098, 8.082], [8.67, 9.215, 6.642], [1.891, 0.118, 5.811], [8.852, 8.069, 10.457], [4.352, 3.371, 7.688], [1.516, 3.451, 11.249], [10.084, 5.055, 5.68], [0.534, 0.724, 6.514], [9.778, 4.332, 10.139], [1.067, 7.062, 6.132], [1.456, 3.327, 14.201], [4.541, 0.952, 14.362], [8.748, 9.251, 8.264], [8.274, 3.358, 5.27], [9.363, 3.619, 7.71], [5.638, 2.512, 8.277], [6.337, 1.673, 12.314], [5.347, 8.122, 10.909], [3.504, 3.105, 15.738], [0.13, 4.238, 11.493], [4.597, 10.316, 5.712], [0.81, 0.624, 8.144], [6.348, 6.304, 9.017], [10.375, 3.082, 14.077], [8.225, 4.465, 15.623], [2.168, 0.381, 9.033], [7.698, 5.417, 9.012], [8.223, 7.805, 12.992], [2.218, 7.088, 11.006], [4.012, 7.238, 14.431], [5.914, 6.403, 18.449], [6.888, 8.425, 19.763], [1.916, 0.503, 23.059], [3.7, 2.193, 17.713], [8.538, 6.373, 19.213], [3.665, 6.902, 23.491], [3.665, 9.709, 23.432], [7.164, 9.711, 23.439], [7.167, 1.652, 23.49], [3.665, 4.46, 23.437], [3.252, 9.044, 15.234], [7.243, 10.212, 15.173], [0.436, 5.64, 18.446], [8.905, 4.506, 21.483], [9.248, 2.456, 17.932], [8.914, 7.228, 21.675], [8.914, 0.506, 23.062], [5.414, 9.754, 21.478], [5.781, 8.009, 14.944], [6.767, 0.832, 19.178], [5.439, 10.006, 19.333], [0.36, 8.436, 19.81], [1.916, 5.754, 23.064], [1.841, 3.297, 17.677], [3.657, 0.511, 18.955], [8.904, 9.755, 21.477], [8.109, 7.95, 17.444], [7.163, 4.462, 23.445], [5.414, 4.506, 21.482], [5.416, 0.505, 23.063], [5.22, 3.533, 17.763], [5.255, 4.645, 19.379], [5.152, 8.962, 17.54], [3.665, 1.65, 23.489], [0.166, 3.091, 21.963], [1.264, 9.122, 15.915], [1.83, 4.462, 19.382], [1.913, 4.502, 21.481], [10.372, 9.412, 14.574], [3.667, 8.34, 21.96], [1.916, 1.976, 21.672], [5.415, 7.227, 21.678], [1.913, 9.751, 21.476], [3.881, 7.421, 17.947], [9.025, 4.335, 19.112], [0.163, 9.71, 23.429], [0.166, 6.902, 23.489], [3.358, 6.413, 16.244], [0.073, 7.389, 16.232], [0.166, 8.339, 21.959], [4.811, 5.411, 14.107], [7.165, 3.096, 21.966], [10.126, 7.537, 18.178], [7.167, 6.904, 23.492], [3.666, 3.091, 21.963], [0.162, 3.48, 19.911], [1.977, 9.707, 19.418], [0.167, 1.651, 23.488], [8.914, 5.756, 23.066], [5.418, 1.978, 21.677], [7.146, 3.689, 19.649], [5.217, 10.002, 15.567], [5.416, 5.755, 23.067], [8.915, 1.979, 21.675], [0.164, 4.46, 23.434], [3.459, 5.757, 19.064], [0.26, 1.236, 17.543], [3.632, 3.284, 19.742], [1.915, 7.225, 21.674], [7.851, 5.805, 14.814], [7.165, 8.345, 21.963], [2.099, 8.405, 17.781], [9.818, 4.087, 15.255], [1.1, 0.958, 19.194], [3.713, 8.507, 19.817], [0.351, 0.048, 13.066], [7.055, 2.234, 17.63], [7.9, 0.948, 13.57], [8.446, 8.175, 15.238], [5.21, 3.179, 14.329], [5.208, 1.099, 16.876], [6.562, 6.152, 12.97], [9.934, 1.556, 14.283], [1.77, 0.749, 16.196], [1.935, 4.693, 15.892], [3.992, 2.753, 11.921], [2.639, 1.592, 14.59], [10.373, 9.779, 17.406], [8.104, 4.604, 17.218], [7.313, 3.131, 15.169]]}, "notes_on_the_results": {"known_limit": "Where our DFT code holds a lanthanide's 4f shell in the core, it uses pslibrary's PAW files with an added f projector. That projector was set by agreement with VASP, so a repeat in VASP isn't wholly independent. "}, "run_times": ["melt and quench of 2 cells with the learned potential PET-MAD, 64 runs (163 atoms): 2,876 to 5,284 s each on 4 vCPUs (AMD EPYC, Intel Xeon).", "r²SCAN relaxation in our DFT code, 128 runs (163 atoms): 132 to 1,214 s each on 16 vCPUs (AMD EPYC, Intel Xeon).", "HSE06 single point in our DFT code, 4 runs (163 atoms): 536 to 1,090 s each on 16 vCPUs (AMD EPYC, Intel Xeon)."]}